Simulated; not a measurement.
{"formula": "MgAg3Au4", "space_group": "I4/mmm", "property": "plasma frequency and Fermi velocity", "method": {"name": "r²SCAN", "program": "The DFT code and BoltzTraP2 26.3.1", "known_error": "In our tests on 28 metals, its plasma frequencies missed the measured ones by 13% in the median and were mostly too high, most of all in the magnets Fe and FeSn, at 1.7 and 2.6 times the measured."}, "notes": ["BoltzTraP2 interpolated the bands from 2436 irreducible k-points. The sums over the Fermi surface are at 300 K, without spin–orbit coupling. The plasma frequency is Drude's, unscreened. All electrons are taken to have one mean free path λ, which isn't calculated. Correlations that make electrons heavier are left out."], "structure": {"cell": {"a": 4.111, "c": 16.381}, "sites": [["Mg", "2a", 0, 0, 0], ["Ag", "2b", 0, 0, 0.5], ["Ag", "4e", 0, 0, 0.2515], ["Au", "8g", 0, 0.5, 0.1226]], "relaxed_in": "r²SCAN", "starting_structure": "a calculated one from the Alexandria database"}, "values": {"plasma_frequency_eV": 7.94, "rms_fermi_velocity_1e5_m_per_s": 12.5, "resistivity_times_mean_free_path_1e-16_ohm_m2": 10.0, "lowest_plasma_frequency_eV": 7.53, "highest_plasma_frequency_eV": 8.13, "resistivity_times_mean_free_path_along_best_axis_1e-16_ohm_m2": 9.58, "resistivity_times_mean_free_path_along_worst_axis_1e-16_ohm_m2": 11.0}, "ground_state": {"method": "r²SCAN", "program": "dft", "energy_above_hull_meV_per_atom": 13, "magnetic_order": "none"}, "notes_on_the_results": {"notes": ["The plasma frequency is 8.13 eV in the ab plane and 7.53 along c, with a root mean square of 7.94. On their own k-mesh, these sums have 0.27 states per eV and atom at the Fermi level.", "The resistivity times λ is 9.58 × 10⁻¹⁶ Ω m² in the ab plane and 11.0 along c, with a harmonic mean of 10.0."]}, "run_times": {"this_property": ["r²SCAN single point with band energies, 2 runs (8 atoms, 400 k-points): 18 s (bands at 60 k-points) and 27 s (bands at 157 k-points) on 4 vCPUs (AMD EPYC).", "r²SCAN single point with band energies, 9 runs (8 atoms, 400 k-points): from 10 s (bands at 812 k-points) to 23 s (bands at 918 k-points) on 16 vCPUs (AMD EPYC), summing to 2.2 min.", "BoltzTraP2, band interpolation and Boltzmann transport, 5 runs (8 atoms, 6 bands): from 13 s (351 irreducible k-points) to 62 s (2,436 irreducible k-points) on 4 vCPUs (AMD EPYC), summing to 2.1 min.", "Together these used 46 vCPU-minutes."]}}